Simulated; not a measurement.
{"formula": "CaO2", "space_group": "C2/c", "property": "band gap under pressure", "method": {"name": "r²SCAN, from cells of slightly less and more volume with the shape and atoms relaxed, at 0 K", "program": "dft", "known_error": "In our tests of r²SCAN on nine mostly stiff crystals without moments, the gap's dE/d ln V was on average 1.0 eV from the measured one and its dE/dP 7 meV per GPa, though a soft crystal's error per GPa can be many times that."}, "notes": ["The remaining notes are on the crystal's structure and ground state.", "The gap in r²SCAN is typically 20 to 30% too narrow, by our tests."], "structure": {"cell": {"a": 7.085, "b": 3.557, "c": 6.691, "beta": 118.87}, "sites": [["Ca", "4e", 0, 0.1578, 0.25], ["O", "8f", 0.1662, 0.3433, 0.0197]], "relaxed_in": "r²SCAN", "starting_structure": "a calculated one from the Open Quantum Materials Database"}, "values": {"gap_slope_with_pressure_meV_per_GPa": 18.9, "gap_slope_with_log_volume_eV": -1.95, "least_direct_gap_slope_with_log_volume_eV": -1.64, "hydrostatic_bulk_modulus_GPa": 103}, "ground_state": {"method": "r²SCAN", "program": "dft", "energy_above_hull_meV_per_atom": 0, "band_gap_eV": 3.71, "magnetic_order": "none"}, "notes_on_the_results": {"notes": ["With 2% less and more volume (steps of 0.02 in ln V), and the shape and atoms relaxed, the pressure changes by +2.15 and −1.97 GPa, which is a bulk modulus of 103 GPa. Each 1% of volume changes a by 0.32%, b by 0.34% and c by 0.37%, and the angles too.", "The r²SCAN gap changes by +38 meV when squeezed and by −40 meV when stretched, so dE/d ln V is −1.95 eV and dE/dP is 18.9 meV per GPa.", "The least direct gap changes by +32 meV when squeezed and by −33 meV when stretched, so its dE/d ln V is −1.64 eV and its dE/dP is 15.9 meV per GPa."]}, "run_times": {"this_property": ["r²SCAN relaxation in a fixed cell, 7 runs (6 atoms, 648 k-points): from 4 s (1 step) to 9 s (4 steps) on 16 vCPUs (AMD EPYC), summing to 45 s.", "r²SCAN single point with band energies, 3 runs (6 atoms, 144 k-points, bands at 80 k-points): 4 s each on 4 vCPUs (AMD EPYC), summing to 12 s.", "Together these used 13 vCPU-minutes."]}}